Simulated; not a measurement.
{"subject": "4H-SiC with Sb on 0.781% of the C sites (3.8×10²⁰ cm⁻³)", "series": ["Dopants on 0.781% of the C sites of 4H-SiC (3.8×10²⁰ cm⁻³)", "Sb on C in 4H-SiC"], "host": {"name": "4H-SiC", "space_group": "P6_3mc", "conventional_vectors_ang": {"a": [1.539, -2.665, 0.0], "b": [-3.078, 0.0, 0.0], "c": [0.0, 0.0, -10.077]}, "about": "Its lattice was relaxed beforehand in our DFT code, with r²SCAN.", "conduction_edge_at": "M", "valence_edge_at": "Γ"}, "cell": {"about": "One neutral dopant in a periodic cell with the undoped lattice, so the dopants form an ordered array, all of them substitutional, with no pairs, clusters or compensating defects. It doesn't show whether so much can be dissolved, or how much of it would be active in a real sample. In particular, one neutral dopant can't form a negative DX centre by taking another's electron.", "formula": "Si128C127Sb", "nearest_dopants_apart_ang": 12.3, "vectors_ang": [[12.311, 0.0, 0.0], [-6.156, 10.662, 0.0], [0.0, 0.0, 20.154]]}, "structure": {"method": "r²SCAN in VASP 6.6.1 (our patched build), on a k-mesh of 3×3×3, through Γ, with our own optimiser. PBEsol first relaxed 12 starts with no symmetry in a cell of 72 atoms: the dopant on each of the 2 distinct sites, and on the best one or two, with its neighbours moved out or in, with a bond broken in either of two ways, and shaken. r²SCAN then relaxed the lowest few there, each with the symmetry that it nearly had, and the best once more with no symmetry and a bond stretched. The lowest, and up to three others that might be lower at this concentration, were then relaxed in this cell. A form with less symmetry is taken only if it's lower by about 0.03 eV. In r²SCAN, a dopant whose valence differs from the replaced atom's began with a moment, and unless one is given lost it, or was lower without it. A hybrid's own relaxation, which wasn't run, might trap a carrier that this leaves free.", "site": "C 2b, beside 4 Si (hexagonal)", "point_group": "3m", "keeps_the_site's_symmetry": true, "dopant's_move_ang": 0.0, "bonds_ang": ["Si 2.310", "Si 2.310", "Si 2.310", "Si 2.323"], "the_replaced_atom's_bonds_ang": ["Si 1.883", "Si 1.883", "Si 1.883", "Si 1.895"], "atoms_near_the_dopant_ang": ["Sb 0.000 0.000 0.000", "Si 1.883 1.087 0.779", "Si -1.883 1.087 0.779", "Si 0.000 -2.175 0.779", "Si 0.000 0.000 -2.323", "C -1.584 2.741 -0.005", "C 1.582 -2.742 -0.005", "C 3.165 0.001 -0.005", "C 1.584 2.741 -0.005", "C -1.582 -2.742 -0.005", "C -3.165 0.001 -0.005", "C 1.585 0.915 2.606", "C -1.585 0.915 2.606", "C 0.000 -1.830 2.606", "C 1.587 0.917 -2.625", "C -1.587 0.917 -2.625", "C 0.000 -1.833 -2.625", "Si 0.000 3.566 0.630", "Si 3.088 -1.783 0.630", "Si -3.088 -1.783 0.630", "Si -1.553 2.673 -1.913", "Si 1.538 -2.681 -1.913", "Si 3.091 0.008 -1.913", "Si 1.553 2.673 -1.913", "Si -3.091 0.008 -1.913", "Si -1.538 -2.681 -1.913", "Si 1.550 -0.895 3.169", "Si 0.000 1.789 3.169", "Si -1.550 -0.895 3.169"], "other_forms": [{"energy_over_it_eV": 0.01, "site": "C 2a, beside 4 Si (quasi-cubic)", "point_group": "3m", "keeps_the_site's_symmetry": true, "dopant's_move_ang": 0.05, "bonds_ang": ["Si 2.315", "Si 2.315", "Si 2.315", "Si 2.319"]}], "notes": ["Another site or form lies close, and the other methods might prefer it."]}, "lattice_strain": {"method": "r²SCAN in VASP 6.6.1 (our patched build): the doped cell's stress, less the undoped cell's and corrected for the plane waves' cutoff and the forces left on its atoms, over the host's stiffness. This is the strain that would free the cell, to first order, averaged over the dopant's orientations. It includes the free carriers' own effect. The bands below are at the undoped lattice, and the gap's further change is the undoped host's under this strain, in r²SCAN.", "known_error": "Against measured lattices, for 17 dopants in Si, Ge, diamond, GaAs, GaSb and two oxides, the median error in the strain over the dopants' density was 0.25 Å³, or 9%, with every sign right, which passed our check. In those oxides, Nb's in SrTiO₃ was 1% too large, and Sn's in In₂O₃ 37% too small. It has no layered host.", "mean_linear_strain_percent": 0.29, "by_axis_percent": {"across c": 0.281, "along c": 0.307}, "linear_strain_over_the_dopants'_density_ang3": 7.67, "gap's_further_change_eV": -0.006}, "bands": {"method": "Each method is a self-consistent run in VASP 6.6.1 (our patched build) on the structure above, with a Gaussian smearing of 0.08 eV and no spin–orbit coupling. Our own script unfolds its orbitals by projecting them on the host's Bloch states. A doped cell's band edge is where most of the weight of the host's edge state has gone, so the dopant's own states may lie in the gap beyond it. Where the dopant splits degenerate states, an edge or valley is the mean of those that fold onto one k-point of the cell. Changes are from the same cell with no dopant, and an edge's own shift is against the mean potential at the cores of the host's atoms beyond the dopant's neighbours. A share on an atom is that of the weight within all the atoms' spheres. Carriers count as free where over half of their orbital (or 35%, if that gives a whole number of them) lies on the host's few states nearest the edge, or nearly all on its nearest dozen, and the edge itself holds some. Two filled orbitals that share one such state evenly count as one. The plane waves reach 430 eV, with the PAW files C_GW, Sb_GW and Si_GW. The undoped host's Fermi surface for that many carriers comes from fine k-meshes of its primitive cell, in the same method, at 0 K, and gives the rigid bands' values. The unfolded band's shift and slope at 4 pairs of k-points then give the values with the dopant, and those with the same carriers in a uniform background in its place. Those points lie away from the array's Bragg planes, on HSE06's surface for the nearest of 0.5, 1, 2 or 3 carriers in the cell. An ordered array also slows an orbital just by mixing in the host's states that it folds nearby, as a random alloy wouldn't. So the slope is divided by that which the same mixture of up to 14 of the nearest would have in the rigid bands. The Fermi level and the edges keep the array's repulsion between those states, except among nearly level ones, whose mean is taken. The optical mass is ne²/ε₀ωp², with ωp unscreened, so a measured plasma edge lies lower by about √ε∞. It has no enhancement by phonons. None of these functionals has the carriers' dynamical screening, which narrows a real doped crystal's gap, and only the hybrid has part of their exchange. The array folds host states near the conduction edge onto each other, and the dopant's self-consistent potential mixes them. The scattering potential is the root-mean-square matrix element between those that first become nearly level, about 0.00 eV from the edge and 1.18 Å⁻¹ apart, times the cell's volume. Where a second band is nearly level at the same wavevector, the mean includes the element with it too, which may be zero by symmetry. In the Born approximation the rate of scattering between them goes as its square. It isn't a mobility, and says nothing of scattering between other states. It's left out where the dopant mixes them strongly with further levels. Levels are from the doped cell's valence edge, and their ranges are over the k-points that were run. The dopant's own are the states with over a quarter of their weight on it, within the energies that were looked at. For these levels, an edge that isn't well defined is taken as the undoped cell's, aligned by the potential at the cores, or, in a cell with no free carriers or partly filled band, as its lowest empty level, if that is higher.", "known_error": "The masses missed our check against measured plasma energies: for 10 pairs of host and dopant, HSE06's median error was 32%, and the meta-GGAs' 19 to 34%. In HSE06, Mo in In₂O₃ got no mass, and counts as a miss. P in Ge was within 1%, Sn in In₂O₃ about 10% too light, C in GaAs 45% too heavy, and Nb in SrTiO₃ 65% too light. Two labs' masses for Al in ZnO themselves differ by a factor of 1.8. The rise of the absorption edge, or of the Fermi level over the valence edge, missed our check: for 10 donors in oxides and GaN, HSE06's was always above the measured one, by a median of 0.24 eV, or 82%, and the meta-GGAs' by 0.23 to 0.29 eV. It had the right order in 39 of the 41 pairs of one lab's samples that differ by over 0.05 eV. The gap's narrowing by carriers missed our check: for Si in β-Ga₂O₃ and Zn in GaAs, HSE06 gave only about 12% of that inferred from measurements, and the meta-GGAs about 5%. Which of a dopant's carriers are bound, and its own levels, weren't checked against measurements, and one dopant in a cell can't be a mixture of charge states. Mo on 6.25% of In₂O₃'s In sites has no free electrons here in HSE06, though measured Mo-doped films have 2 to 5×10²⁰ cm⁻³. In our tests on F in ZnO and Al in Si, a cutoff of 620 eV with finer grids moved the meta-GGAs' change of gap, Fermi level and mass by at most 1%. For Al in 54 atoms of Si, a finer k-mesh moved HSE06's by 3%, 1% and under 1%. The array's shape matters. For 147 dopants in two shapes of cell, scaled to one concentration, r²SCAN's change of gap differed by a median of 0.012 eV (28% of it), and for one in ten by over 0.04 eV, or more than its own size. Between two shapes of cell, for 120 donors and acceptors in r²SCAN, the dopant's effect on the Fermi level differed by a median of 0.006 eV (2% of its depth), and for one in ten by over 0.04 eV (9%). Its effect on the mass differed by under 4% of the mass for nine in ten.", "r²SCAN, a meta-GGA": {"k_mesh": "3×3×3, through Γ", "spin": "It was run without spin.", "outcome": "Each dopant gives 1 free electron to the host's conduction band, or 3.8×10²⁰ cm⁻³.", "undoped_gap_eV": 2.605, "conduction_edge": {"shift_eV": -0.063, "weight_kept_percent": 88, "on_the_dopant_percent": 2.0, "split_between": [{"shift_eV": -0.245, "weight_percent": 22}, {"shift_eV": -0.001, "weight_percent": 73}]}, "valence_edge": {"note": "It isn't well defined, since the dopant spreads its weight over levels that lie well apart.", "split_between": [{"shift_eV": -0.061, "weight_percent": 62}, {"shift_eV": 0.271, "weight_percent": 29}]}, "free_electrons": {"undoped_in_a_uniform_background": {"gap_change_eV": -0.003, "fermi_level_above_the_conduction_edge_eV": 0.212, "optical_mass_in_electron_masses": 0.406, "unscreened_plasma_energy_eV": 1.13}, "undoped_with_rigid_bands": {"fermi_level_above_the_conduction_edge_eV": 0.212, "optical_mass_in_electron_masses": 0.406, "optical_mass_by_axis": {"across c": 0.388, "along c": 0.446}, "unscreened_plasma_energy_eV": 1.13, "states_at_the_fermi_level_per_eV_cm3": 4e+21}, "rigid_bands'_change_with_spin_orbit_coupling": {"fermi_level's_depth_eV": 0.0, "optical_mass_percent": 0}}, "impurity_bands_in_the_gap": [{"mean_eV": 0.16, "range_eV": [0.0, 0.27], "filled_percent": 100, "on_the_dopant_percent": 25, "on_its_neighbours_percent": 9, "can_hold_electrons": 2}], "energies_looked_at_eV": [-1.2, 5.7], "notes": ["We couldn't follow the unfolded band at the sampled k-points, where the dopant mixes strongly with it or another band crosses it, so it's given no Fermi level or mass."]}, "TASK, a meta-GGA made for band gaps": {"k_mesh": "3×3×3, through Γ", "spin": "It was run without spin.", "outcome": "Each dopant gives 1 free electron to the host's conduction band, or 3.8×10²⁰ cm⁻³.", "undoped_gap_eV": 2.955, "conduction_edge": {"shift_eV": -0.076, "weight_kept_percent": 89, "on_the_dopant_percent": 2.0, "split_between": [{"shift_eV": -0.294, "weight_percent": 23}, {"shift_eV": 0.001, "weight_percent": 72}]}, "valence_edge": {"note": "It isn't well defined, since the dopant spreads its weight over levels that lie well apart.", "split_between": [{"shift_eV": -0.065, "weight_percent": 65}, {"shift_eV": 0.319, "weight_percent": 27}]}, "free_electrons": {"undoped_in_a_uniform_background": {"gap_change_eV": -0.01, "fermi_level_above_the_conduction_edge_eV": 0.246, "optical_mass_in_electron_masses": 0.389, "unscreened_plasma_energy_eV": 1.16}, "undoped_with_rigid_bands": {"fermi_level_above_the_conduction_edge_eV": 0.245, "optical_mass_in_electron_masses": 0.39, "optical_mass_by_axis": {"across c": 0.384, "along c": 0.402}, "unscreened_plasma_energy_eV": 1.16, "states_at_the_fermi_level_per_eV_cm3": 3e+21}}, "scattering_potential_for_electrons_eV_ang3": 240.0, "impurity_bands_in_the_gap": [{"mean_eV": 0.21, "range_eV": [0.04, 0.32], "filled_percent": 100, "on_the_dopant_percent": 26, "on_its_neighbours_percent": 10, "can_hold_electrons": 2}], "dopant's_own_levels": [{"shell": "p", "lies": "in the gap", "mean_eV": 0.12, "range_eV": [-0.18, 0.32], "filled_percent": 100, "on_the_dopant_percent": 27}], "energies_looked_at_eV": [-1.2, 6.3], "notes": ["We couldn't follow the unfolded band at the sampled k-points, where the dopant mixes strongly with it or another band crosses it, so it's given no Fermi level or mass."]}, "LAK, a meta-GGA made for gaps and bonding": {"k_mesh": "3×3×3, through Γ", "spin": "It was run without spin.", "outcome": "The dopant mixes so strongly with the host's conduction band that its electrons are neither clearly free nor clearly bound, so they are given no number, Fermi level or mass.", "undoped_gap_eV": 3.008, "conduction_edge": {"shift_eV": -0.078, "weight_kept_percent": 86, "on_the_dopant_percent": 2.0, "split_between": [{"shift_eV": -0.325, "weight_percent": 20}, {"shift_eV": -0.047, "weight_percent": 8}, {"shift_eV": -0.003, "weight_percent": 66}]}, "valence_edge": {"note": "It isn't well defined, since the dopant spreads its weight over levels that lie well apart.", "split_between": [{"shift_eV": -0.068, "weight_percent": 67}, {"shift_eV": 0.33, "weight_percent": 26}]}, "impurity_bands_in_the_gap": [{"mean_eV": 0.23, "range_eV": [0.07, 0.33], "filled_percent": 100, "on_the_dopant_percent": 27, "on_its_neighbours_percent": 10, "can_hold_electrons": 2}], "dopant's_own_levels": [{"shell": "p", "lies": "in the gap", "mean_eV": 0.1, "range_eV": [-0.15, 0.33], "filled_percent": 100, "on_the_dopant_percent": 27}], "energies_looked_at_eV": [-1.1, 6.1]}, "no_result": {"HSE06": "It wasn't run in this cell."}, "agreement": "The methods that give one agree on the number of free carriers."}, "run_times": ["PBEsol relaxation of a doped cell in VASP, 12 runs (72 atoms): 171 to 414 s each on 8 vCPUs (AMD EPYC, Intel Xeon).", "r²SCAN relaxation of a doped cell in VASP, 5 runs (72 to 256 atoms): 663 to 9,181 s each on 32 vCPUs (AMD EPYC, Intel Xeon).", "r²SCAN bands of the doped cell in VASP (256 atoms): 2,664 s on 32 vCPUs (AMD EPYC).", "r²SCAN bands of the undoped cell in VASP (256 atoms): 3,267 s on 32 vCPUs (Intel Xeon).", "r²SCAN bands of the undoped cell with carriers in a uniform background in VASP (256 atoms): 6,161 s on 32 vCPUs (AMD EPYC).", "TASK bands of the doped cell in VASP (256 atoms): 4,083 s on 32 vCPUs (AMD EPYC).", "TASK bands of the undoped cell in VASP (256 atoms): 3,277 s on 32 vCPUs (AMD EPYC).", "TASK bands of the undoped cell with carriers in a uniform background in VASP (256 atoms): 3,029 s on 32 vCPUs (AMD EPYC).", "LAK bands of the doped cell in VASP (256 atoms): 4,302 s on 32 vCPUs (AMD EPYC).", "LAK bands of the undoped cell in VASP (256 atoms): 4,668 s on 32 vCPUs (Intel Xeon).", "LAK bands of the undoped cell with carriers in a uniform background in VASP (256 atoms): 2,923 s on 32 vCPUs (AMD EPYC).", "r²SCAN stress of the doped cell in VASP (256 atoms): 3,543 s on 32 vCPUs (AMD EPYC).", "r²SCAN stress of the undoped cell in VASP (256 atoms): 3,316 s on 32 vCPUs (AMD EPYC)."]}